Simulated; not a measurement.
{"formula": "SrTiTeO6", "space_group": "P312", "property": "large polarons", "method": {"name": "r²SCAN, by Fröhlich's model and Feynman's solution of it, from the band masses, the Born charges and the vibrations at Γ", "program": "dft", "known_error": "In our tests on six simple semiconductors and halides, the electrons' coupling lay within 20% of the value that follows from measurements in five (listed by Devreese, arXiv:cond-mat/0004497) and was half of it in CuCl (whose measured phonon we took from memory), and holes, edges of d or f bands and compounds of Pb, Bi or Po weren't tested."}, "notes": ["Spin–orbit coupling is left out. Where an edge is made of the levels of Te, other than s levels, it can change that carrier's mass severalfold, and the other values change with the mass.", "Masses are in electron masses, at the polar phonons' energy from each band edge, and α is the Fröhlich coupling. The model leaves out short-range forces, which can trap a carrier whatever its α.", "Here k is in the reciprocal vectors of the cell that is given.", "The remaining notes are on the crystal's structure and ground state.", "In a wide-gap oxide of Ti, V, Nb, Ta, Mo or W, the gap in r²SCAN is typically 0 to 15% below the measured edge of absorption, by our tests."], "structure": {"cell": {"a": 5.198, "c": 5.355}, "sites": [["Sr", "1a", 0, 0, 0], ["Ti", "1d", "1/3", "2/3", 0.5], ["Te", "1f", "2/3", "1/3", 0.5], ["O", "6l", 0.3852, 0.006, 0.7019]], "relaxed_in": "r²SCAN", "starting_structure": "a calculated one, made by putting other elements into a structure from the Materials Project or the Crystallography Open Database and relaxing it with the learned potential PET-OMat"}, "values": {"electron_frohlich_coupling": 2.94, "electron_polaron_binding_meV": 191, "electron_polaron_mass_m_e": 1.8, "hole_frohlich_coupling": 7.6, "hole_polaron_binding_meV": null, "hole_polaron_mass_m_e": null, "mean_longitudinal_polar_phonon_meV": 65}, "ground_state": {"method": "r²SCAN", "program": "dft", "energy_above_hull_meV_per_atom": 0, "magnetic_order": "none"}, "notes_on_the_results": {"notes": ["ε∞ is 3.74 and ε₀ is 12.6, and 1/ε∞ − 1/ε₀, as a mean over directions, is 0.189. The longitudinal polar modes that screen most lie between 21 and 91 meV. One mean stands for them only roughly.", "Electrons, at Γ: the conductivity mass is 0.89, and α uses ⟨√m⟩² = 1.0. Summed over the polar modes, α is 2.94, and with a mean phonon of 62 meV the length √(ħ/2mω) is 7.8 Å. The polaron is bound by 191 meV, and its mass is 1.8. By direction and band, the masses run from about 0.66 to 3.1 or more, so one mass stands for them only roughly.", "Holes, at M: the conductivity mass is 5.1, and α uses ⟨√m⟩² = 7.5. Summed over the polar modes, α is 7.60, and with a mean phonon of 66 meV the length √(ħ/2mω) is 2.8 Å. The polaron is bound by 597 meV, and its mass is 410. With the band's anisotropy, the coupling is taken to add to the polaron's mass as α = 9.40 would in a round band. By direction and band, the masses run from about 3.7 to 54 or more, so one mass stands for them only roughly. The polaron's binding and mass count as no value, since so strongly coupled a carrier may well trap itself and hop, which a large polaron's model doesn't describe. Another valley at a point near k = (0, 0, 0.48), 0.15 eV further from the gap, is left out."]}, "run_times": {"this_property": ["r²SCAN DFPT Γ-point phonons, permittivity and Born charges with their ground state (9 atoms, 81 k-points, further k-points of its own for the field's response): 16 s on 16 vCPUs (AMD EPYC).", "r²SCAN single point with band energies, 5 runs (9 atoms, 81 k-points): from 6 s (bands at 3 k-points) to 15 s (bands at 98 k-points) on 4 vCPUs (AMD EPYC), summing to 48 s.", "Together these used 7.5 vCPU-minutes."]}}